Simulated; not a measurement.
{"material": "Fm-3m ZrO₂(111), distorted by relaxation, on Fm-3m TaC(100)", "what": "A dielectric film's permittivity, and the inverse capacitance of its ideal interface, calculated in r²SCAN+rVV10", "check_against_measurements": "The interface capacitance from this method failed its check against measurements, so it is only an ideal, abrupt interface's and shouldn't be taken for a real device's. On six measured capacitors it did worse than guessing, being about 60 m²/F too low for two of amorphous Al₂O₃, for which sapphire stood in, and from 7 too low to 9 too high for the others. The permittivities were far better than guessing, but also missed the bars that were set beforehand: the static one through a few crystals with soft modes, and the electronic one narrowly.", "cell": {"method": "Both lattices are from r²SCAN+rVV10 in VASP, and the electrode is strained to fit the film. This is the pair's smallest fit, whose faces needn't be those that would grow. The learned potential PET-MAD, with D3's dispersion, relaxed 32 placings and chose the endings and how the two lie. r²SCAN+rVV10 in our DFT code then relaxed the stack to 0.01 eV/Å, within any symmetry that it nearly had, and with the electrode's last 3 Å held where that potential left it. The DFT runs have no spin. It wasn't searched for unstable modes, and nothing tests whether the two would react.", "film": {"bulk_lattice_lengths_A": [5.081, 5.081, 5.081], "atoms": 120, "thickness_between_outer_atoms_A": 22.6, "plane_at_the_interface_before_relaxing": "5 O"}, "electrode": {"bulk_lattice_lengths_A": [4.455, 4.455, 4.455], "atoms": 60, "thickness_between_outer_atoms_A": 9.4, "plane_at_the_interface_before_relaxing": "6 Ta and 6 C", "strain_in_the_plane": "−1.2% and −5.0%"}, "shortest_distance_across": "2.03 Å, from the electrode's Ta to the film's O"}, "warnings": ["Some of these results are doubtful; see the notes after them."], "definitions": "The permittivity is along the film's normal. For a film of thickness t, 1/C per area is t/(ε ε₀) plus this one interface's inverse capacitance, and a capacitor's other interface adds its own. t counts from where the film would begin if all its atoms had the density of its middle, and each Å by which that plane is moved into the film adds 11.29/ε m²/F. A negative value only means that the film acts thinner than t. The added oxide thickness is the same quantity in Å of SiO₂. The electrode's imperfect screening is included. A small part of that, the Fermi level's rise within its bands, was worked out from its levels outside the program. Here t counts from 1.29 Å above the electrode's highest atom. Our DFT code's own output counts t from the input's dielectric_boundary, midway between the two sides, and lacks that small part, so it prints another value.", "with_relaxed_ions": {"method": "r²SCAN+rVV10, on 5×3 k-points with 0.15 eV of Gaussian smearing. A charged sheet over the film draws in 3×10¹² electrons per cm², and the values come from a straight line through the potential's change in the film. The ions relax in its field, at 0 K, with the film free along its normal and in shear but clamped in its plane. Constant forces cancel those that the first relaxation left.", "program": "Our DFT code (PAW, 500 eV)", "known_error": "The permittivity was a median of 4% from measurements at room temperature, on 39 crystals, but four of the five measured above 30 came out 18 to 110% too high. The inverse capacitance failed its check, and in trials on about 40 stacks a thicker film, a tighter relaxation or an electrode's finer k-mesh moved it by up to 0.8 m²/F, but for one that then fell into another structure.", "warnings": ["Some of these results are doubtful; see the notes after them."], "why_null": "The film is too thin or uneven for one permittivity, which varies by 5% in its middle.", "errors_from_the_lines_bend_and_any_leak_alone": {"permittivity": 2.0, "inverse_capacitance_m2_per_F": 0.2}, "static_permittivity": null, "inverse_interface_capacitance_m2_per_F": -0.1, "added_oxide_thickness_A": 0.0, "notes_on_the_results": {"warnings": ["The gate stack's results may be inaccurate because the permittivity varies by 4.6% near the middle of the film. Use a thicker film of one material.", "So high a permittivity rests on a soft mode, and is very sensitive to the lattice and the temperature."]}}, "with_frozen_ions": {"method": "r²SCAN+rVV10, on 5×3 k-points with 0.15 eV of Gaussian smearing. A charged sheet over the film draws in 3×10¹² electrons per cm², and the values come from a straight line through the potential's change in the film. The ions are frozen.", "program": "Our DFT code (PAW, 500 eV)", "known_error": "The permittivity was 5% too high on average, against 36 measured crystals. This inverse capacitance wasn't compared with measurements. A k-mesh twice as fine moved it by up to 0.3 m²/F on ten electrodes. VASP repeated it within 0.5 on five of the six stacks that had a value in both codes.", "errors_from_the_lines_bend_and_any_leak_alone": {"permittivity": 0.03, "inverse_capacitance_m2_per_F": 0.2}, "electronic_permittivity": 5.22, "inverse_interface_capacitance_m2_per_F": 0.0, "added_oxide_thickness_A": 0.0}, "bulk_crystal": {"method": "The dielectric response of the film's bulk crystal in r²SCAN+rVV10, along the film's normal, at 0 K and in a fixed cell", "program": "our DFT code", "known_error": "Against measurements, the electronic value was 5% too high on average (41 crystals). The static one was a median of 5% off (43), but up to 60% too high where a mode is soft, and over three times too high in rutile.", "pressure_at_this_lattice_GPa": -0.4, "static_permittivity": 37.8, "electronic_permittivity": 5.33}, "structure": {"about": "As relaxed above. The first 120 atoms are the film's.", "cell_in_the_plane_A": [[0.0, 6.223], [-8.982, -3.111]], "symbols": "O Zr O O Zr O O Zr O O Zr O O Zr O O Zr O O Zr O O Zr O O Zr O O Zr O O Zr O O Zr O O Zr O O Zr O O Zr O O Zr O O Zr O O Zr O O Zr O O Zr O O Zr O O Zr O O Zr O O Zr O O Zr O O Zr O O Zr O O Zr O O Zr O O Zr O O Zr O O Zr O O Zr O O Zr O O Zr O O Zr O O Zr O O Zr O O Zr O O Zr O Ta C Ta C Ta C Ta C Ta C Ta C Ta C Ta C Ta C Ta C Ta C Ta C Ta C Ta C Ta C Ta C Ta C Ta C Ta C Ta C Ta C Ta C Ta C Ta C Ta C Ta C Ta C Ta C Ta C Ta C", "positions_A": "-5.42 0.53 39.65; -7.20 1.68 38.75; -7.23 -0.29 37.99; -7.18 1.80 36.58; -7.20 -0.37 35.89; -5.40 0.52 35.27; -7.19 -0.23 33.60; -5.41 0.68 32.96; -7.23 1.86 32.11; -5.41 0.54 30.86; -7.22 1.78 30.00; -7.22 -0.16 29.15; -7.18 1.94 27.68; -7.21 -0.25 27.05; -5.42 0.58 26.41; -7.21 -0.03 24.64; -5.41 0.86 24.02; -6.96 2.21 23.11; -5.41 0.67 21.88; -7.21 2.10 21.04; -7.38 0.28 19.96; -7.28 2.68 18.86; -7.25 -0.24 17.86; -5.62 1.04 17.43; -1.75 0.58 39.62; -3.62 1.69 38.75; -3.59 -0.26 37.99; -3.62 1.82 36.56; -3.62 -0.37 35.90; -1.83 0.59 35.23; -3.62 -0.21 33.59; -1.79 0.67 32.96; -3.59 1.88 32.11; -1.78 0.60 30.81; -3.62 1.75 30.01; -3.61 -0.16 29.15; -3.63 1.93 27.67; -3.62 -0.28 27.03; -1.82 0.60 26.42; -3.63 -0.07 24.73; -1.77 0.68 24.11; -3.73 2.08 23.26; -2.21 0.47 22.16; -3.54 1.85 21.18; -3.46 -0.02 20.12; -3.54 2.17 18.70; -3.83 0.01 18.12; -1.97 0.70 17.53; -3.62 3.86 39.54; -5.41 -1.39 38.86; -5.40 2.59 38.15; -5.41 -1.54 36.75; -5.41 2.75 35.91; -3.60 3.91 35.07; -5.42 2.60 33.80; -3.61 3.81 32.95; -5.40 -1.55 32.33; -3.62 3.98 30.64; -5.40 -1.36 30.00; -5.40 2.63 29.40; -5.43 -1.50 27.89; -5.40 2.81 27.06; -3.54 4.03 26.20; -5.43 2.75 25.01; -3.68 3.93 24.12; -5.40 -1.38 23.45; -3.61 4.10 21.75; -5.25 -1.19 21.12; -5.31 2.78 20.41; -5.41 -1.15 19.07; -5.36 3.06 18.28; -3.29 4.36 17.27; -7.19 -2.38 39.55; -0.04 1.67 38.81; -8.96 2.70 38.07; -9.03 -1.44 36.67; -0.04 5.84 35.91; -7.22 -2.33 35.08; -0.04 -0.39 33.71; -7.21 -2.41 32.94; 0.00 1.70 32.23; -7.19 -2.26 30.65; -0.03 1.74 30.01; 0.02 -0.34 29.27; -0.05 1.75 27.83; -0.02 -0.29 27.04; -7.30 -2.15 26.17; -0.01 -0.34 24.79; -7.23 -2.25 24.06; -0.03 1.77 23.22; -7.10 -1.97 21.56; -8.78 -0.96 20.92; -9.16 -3.10 20.52; -8.98 -1.22 18.71; -0.28 5.96 18.39; -6.31 -1.85 17.04; -9.05 0.62 39.60; -1.79 4.79 38.84; -1.85 2.65 38.10; -1.79 4.73 36.70; -1.79 2.73 35.92; -8.98 0.64 35.19; -1.79 2.66 33.75; -0.03 3.79 32.96; -1.84 4.75 32.29; -0.05 3.78 30.76; -1.80 4.84 30.00; -1.85 2.68 29.34; -1.78 4.76 27.89; -1.79 2.79 27.09; -0.01 3.84 26.33; -1.74 2.63 24.95; -0.13 3.75 24.14; -1.85 4.69 23.49; 0.13 4.05 21.95; -1.76 4.90 21.22; -1.74 2.67 20.83; -1.52 4.55 19.16; -1.75 2.89 17.74; 0.10 4.18 17.27; -2.99 4.32 6.25; -4.49 -0.35 6.00; -4.49 -0.35 8.41; -5.99 -1.91 8.33; -2.99 4.31 10.58; -4.49 -0.35 10.63; -4.49 -0.37 12.89; -3.00 4.31 12.86; -3.01 4.32 15.15; -4.47 -0.34 15.16; -2.99 1.20 6.25; -4.49 2.76 6.00; -4.49 2.76 8.41; -5.99 1.20 8.33; -2.99 1.21 10.63; -4.49 2.76 10.63; -4.49 2.77 12.90; -2.99 1.20 12.85; -2.97 1.19 14.98; -4.50 2.75 15.19; -5.99 -1.91 6.25; -7.48 -0.35 6.00; -7.48 -0.35 8.41; -8.98 -1.91 8.33; -5.99 -1.91 10.60; -7.48 -0.35 10.64; -7.48 -0.34 12.91; -5.99 -1.91 12.83; -5.99 -1.93 15.04; -7.49 -0.34 15.21; -5.99 1.21 6.25; -7.48 2.76 6.00; -7.48 2.76 8.41; -8.98 1.20 8.33; -5.99 1.20 10.60; -7.48 2.76 10.63; -7.48 2.74 12.88; -5.98 1.20 12.86; -5.98 1.20 15.07; -7.49 2.75 15.14; -8.98 -1.91 6.25; -1.50 2.76 6.00; -1.50 2.76 8.41; -2.99 1.20 8.33; -8.98 -1.91 10.63; -1.50 2.76 10.66; -1.50 2.78 12.96; -8.98 -1.91 12.86; -8.98 -1.91 14.98; -1.50 2.74 15.39; -8.98 1.20 6.25; -1.50 -0.35 6.00; -1.50 -0.35 8.41; -2.99 4.31 8.33; -8.98 1.20 10.57; -1.49 -0.35 10.63; -1.50 -0.38 12.87; -8.98 1.20 12.87; -8.98 1.23 15.15; -1.49 -0.37 15.10"}, "notes_on_the_results": {"warnings": ["In the film's middle, bonds have changed by 0.09 Å rms and the spacing by +0.9%. So it is no longer quite the named crystal."]}, "run_times": ["structure search with the learned potential PET-MAD and D3 (180 atoms): 828 s on 16 vCPUs (AMD EPYC).", "r²SCAN+rVV10 relaxation of the stack in our DFT code (180 atoms): 4,420 s on 16 vCPUs (Intel Xeon).", "r²SCAN+rVV10 gating of the stack with frozen ions in our DFT code (180 atoms): 793 s on 32 vCPUs (AMD EPYC).", "r²SCAN+rVV10 gating of the stack with relaxed ions in our DFT code (180 atoms): 3,918 s on 60 vCPUs (Intel Xeon).", "r²SCAN+rVV10 dielectric response of the bulk crystal in our DFT code (3 atoms): 14 s on 16 vCPUs (AMD EPYC)."]}